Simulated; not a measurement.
{"formula": "Fr3Sn2Br7", "space_group": "I4/mmm", "property": "Mössbauer parameters", "of": {"nucleus": "119Sn"}, "method": {"name": "r²SCAN+rVV10", "program": "dft", "known_error": "In our tests its isomer shifts missed 27 measured ones by 0.12 mm/s on average, and its splittings were typically a quarter off, and too large for tin(II)."}, "notes": ["The parameters are for atoms at rest. Velocities are for the γ ray of 23.87 keV. The splitting has the sign of eQVzz, for the excited level's tabulated quadrupole moment Q of −132 mb (Stone, IAEA, INDC(NDS)-0833, 2021).", "The isomer shift is against CaSnO₃ or SnO₂, from the density at the nucleus by a straight line that is fitted to the measured shifts of 27 sites. How well it ranks similar crystals hasn't been tested.", "Spin–orbit coupling is left out, which can move the gradients at and beside Sn. In our tests it moved some heavy elements' by next to nothing, and Bi's in Bi₂Se₃ by over half.", "The remaining notes are on the crystal's structure and ground state.", "Nearly all the compounds of Fr from which the hull is built are copies of like elements' compounds, so a missing competing phase is likelier than usual.", "With spin–orbit coupling a gap in r²SCAN+rVV10 is usually too narrow, so it needn't be nearer the real one than the gap without."], "caution": "The crystal's structure or ground state is in some doubt; see the notes after the results.", "structure": {"cell": {"a": 5.773, "c": 29.65}, "sites": [["Fr", "2a", 0, 0, 0], ["Fr", "4e", 0, 0, 0.1803], ["Sn", "4e", 0, 0, 0.4007], ["Br", "2b", 0, 0, 0.5], ["Br", "4e", 0, 0, 0.3027], ["Br", "8g", 0, 0.5, 0.0953]], "relaxed_in": "r²SCAN+rVV10", "starting_structure": "a guess, made by putting other elements into another crystal's structure, with its cell estimated from like compounds, by learned potentials and a fit to DFT's volumes"}, "values": {"sites": {"Sn": {"isomer_shift_mm_per_s": 4.05, "quadrupole_splitting_mm_per_s": 0.01, "Vzz_1e21_V_per_m2": -0.138, "asymmetry": 0, "Vzz_axis": "along c (towards a neighbouring Br)"}}}, "ground_state": {"method": "r²SCAN+rVV10", "program": "dft", "energy_above_hull_meV_per_atom": 5, "magnetic_order": "none"}, "notes_on_the_results": {"notes": ["By Löwdin's projections, Sn's valence shell holds 1.91 s and 1.57 p electrons, of which the p orbital along the axis of Vzz holds 0.52 electrons, and the two across it 0.52 each on average. These counts move charge from anions to cations, so they compare only between sites with like neighbours, and to about 0.03 electron. In our tests an imbalance of under 0.2 electron followed the gradient poorly. In a few test crystals an s electron was worth about +3.6 mm/s of shift, and a p electron −0.4.", "The remaining notes are on the crystal's structure and ground state.", "At its size, the gap in r²SCAN+rVV10 is typically 20 to 40% too narrow, by our tests, and can be under half the real one."]}, "run_times": {"this_property": ["r²SCAN+rVV10 single point with electric field gradients (12 atoms, 100 k-points): 71 s on 4 vCPUs (Intel Xeon).", "r²SCAN+rVV10 single point (12 atoms, 100 k-points): 76 s on 4 vCPUs (Intel Xeon).", "Together these used 9.8 vCPU-minutes."]}}